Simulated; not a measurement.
{"formula": "MoNiPt2", "space_group": "I4/mmm", "property": "relaxed structure and formation energy", "method": {"name": "r²SCAN", "program": "dft", "known_error": "On alloys and other crystals with few anions or none in our tests, it missed measured formation enthalpies by 0.05 eV per atom and volumes by 1.5% on average. Its competing phases and elements may have used any of our builds. Put on one zero, their energies agreed within 0.13 meV per atom in nine of ten, but about one magnetic run in fifty ended in another state."}, "notes": ["A learned potential took the relaxation's first steps, and DFT finished it. No distortion of lower symmetry was looked for, except any that an order of spins or orbitals brings, so the crystal may be unstable against one.", "The values with spin–orbit coupling rest on a further run, with no atom moved and the spins started along c. All the others leave it out.", "The hull is built from a list of measured and predicted phases of these elements, in the same method. Most of those were relaxed by a learned potential and then loosely by DFT, which in a few left the potential's cell as it was.", "In our tests the cohesive energies of 22 transition metals missed by 0.4 eV per atom on average, and a compound carries its elements' errors in proportion.", "The states at the Fermi level are averaged over about 0.1 eV.", "The formation energy is relative to bcc Mo, ferromagnetic fcc Ni and fcc Pt.", "Our list of phases has no other structure of this formula, so none was compared."], "caution": "Some of these results are doubtful; see the notes after them.", "structure": {"cell": {"a": 3.798, "c": 7.789}, "sites": [["Mo", "2a", 0, 0, 0], ["Ni", "2b", 0, 0, 0.5], ["Pt", "4d", 0, 0.5, 0.25]], "relaxed_in": "r²SCAN", "before_relaxation": {"source": "a calculated one from the Alexandria database", "space_group": "I4/mmm", "cell": {"a": 3.836, "c": 7.838}, "sites": [["Mo", "2a", 0, 0, 0], ["Ni", "2b", 0, 0, 0.5], ["Pt", "4d", 0, 0.5, 0.25]]}}, "values": {"formation_energy_eV_per_atom": -0.256, "energy_above_hull_meV_per_atom": 35, "cohesive_energy_eV_per_atom": 5.67, "band_gap_eV": 0.0, "states_at_fermi_level_per_eV_per_atom": 0.69, "unenhanced_sommerfeld_coefficient_mJ_per_K2_per_mol_of_atoms": 1.62, "density_g_per_cm3": 16.1, "volume_Å3_per_atom": 14.04, "magnetic_order": "ferromagnetic", "kind_of_order_is_decided_in_this_method": true, "net_moment_μB_per_formula_unit": 0.35, "formation_energy_with_spin_orbit_eV_per_atom": -0.249, "band_gap_with_spin_orbit_eV": 0.0, "states_at_fermi_level_with_spin_orbit_per_eV_per_atom": 0.7, "dimensions_of_bonding": 3, "is_polar": false, "nearest_neighbours_Å": {"Mo–Ni": 2.69, "Pt–Pt": 2.69}, "neighbours": {"Mo": "4 Ni at 2.69 Å and 8 Pt at 2.72 Å [cuboctahedron]", "Ni": "4 Mo at 2.69 Å and 8 Pt at 2.72 Å [cuboctahedron]", "Pt": "4 Pt at 2.69 Å, 4 Mo at 2.72 Å and 4 Ni at 2.72 Å [cuboctahedron]"}, "shortest_distances_of_other_pairs_Å": {"Mo–Mo": 3.8, "Ni–Ni": 3.8}, "lowest_mixture_of_other_formulas": [{"formula": "MoPt2", "space_group": "Immm", "share_of_atoms": 0.75, "formation_energy_eV_per_atom": -0.387, "structure_is_from": "the Materials Project"}, {"formula": "Ni", "share_of_atoms": 0.25}], "energy_above_that_mixture_meV_per_atom": 35}, "notes_on_the_results": {"notes": ["DFT often gives a metal weak moments that the real one lacks, so this one's may not be real."]}, "run_times": {"relaxation_and_ground_state": ["The learned potential PET-OMat, first guess at the structure, which DFT may not use (4 atoms): 7 s on 4 vCPUs (Intel Xeon).", "r²SCAN single point, 6 runs: from 3 s (4 atoms, 147 k-points, spin-polarised) to 19 s (8 atoms, 432 k-points, spin-polarised, light settings) on 4 vCPUs (AMD EPYC), summing to 49 s.", "r²SCAN relaxation, 2 runs (4 atoms, 800 k-points, spin-polarised, 5 steps): 9 to 11 s each on 4 vCPUs (AMD EPYC).", "r²SCAN relaxation, 2 runs (4 atoms, 3,888 k-points): 9 s (5 steps) and 15 s (spin-polarised, 4 steps) on 16 vCPUs (AMD EPYC).", "r²SCAN single point (8 atoms, 512 k-points, spin-polarised, light settings): 16 s on 16 vCPUs (AMD EPYC).", "r²SCAN single point with band energies (4 atoms, 3,888 k-points, bands at 301 k-points, spin-polarised): 10 s on 16 vCPUs (AMD EPYC).", "r²SCAN single point with density of states (4 atoms, 15×15×15 k-mesh, spin-polarised): 10 s on 16 vCPUs (AMD EPYC).", "r²SCAN+SOC single point with density of states (4 atoms, 15×15×15 k-mesh): 25 s on 16 vCPUs (AMD EPYC).", "Together these used 28 vCPU-minutes."]}}